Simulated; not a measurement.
{"formula": "Ca2Sb", "space_group": "I4/mmm", "property": "Seebeck coefficient against doping and temperature", "of": {"carriers": "holes"}, "method": {"name": "Boltzmann equation at a constant relaxation time, on r²SCAN's bands with spin–orbit coupling and without rVV10", "program": "The DFT code and BoltzTraP2 26.3.1", "known_error": "In our tests on six undoped semimetals at 300 K, it had the wrong sign in four, and missed the measured coefficients by 9 to 177 μV/K. In later tests with the DFT code on ScAs and WSi₂, whose bands overlap by over 1 eV, it had the right signs, and missed their small coefficients by up to 7 μV/K. In our tests on 18 doped crystals with gaps under 1 eV in r²SCAN, it missed 76 measured coefficients by 24 μV/K in the median, and nine in ten by under 100."}, "notes": ["BoltzTraP2 interpolated the bands from 115 k-points that symmetry leaves distinct, and misses further points near the edges by about 1 meV.", "The undoped values hang on the gap, and the coefficient above all on the assumption that electrons and holes have the same relaxation time.", "Each mass is that of one parabolic band with as many holes and the same conductivity or Seebeck coefficient. Those are of the holes alone, and count the undoped crystal's own among them.", "The values without an axis are for grains of all orientations side by side.", "While one sign of carrier conducts, the coefficient depends on how the relaxation time changes with energy, and not on its length. The second set of values has scattering in proportion to the density of states, which in doped crystals missed measurements by more, nearly always falling short, and sometimes had the wrong sign.", "Doping only moves the Fermi level in the static crystal's bands, which is crude at 10²¹ per cm³. Phonon drag and polarons are left out, and whether the crystal can be so doped or so heated isn't calculated."], "caution": "Some of these results are doubtful; see the notes after them.", "structure": {"cell": {"a": 4.74, "c": 16.645}, "sites": [["Ca", "4c", 0, 0.5, 0], ["Ca", "4e", 0, 0, 0.1752], ["Sb", "4e", 0, 0, 0.3644]], "relaxed_in": "r²SCAN+rVV10", "starting_structure": "a calculated one from the Materials Project"}, "values": {"net_doping_per_cm3": [1e+18, 1e+19, 1e+20, 1e+21], "seebeck_coefficient_microvolt_per_K": {"300 K": [-55, 16, 216, 79], "600 K": [-73, -67, 2, 114], "900 K": [-84, -82, -61, 85]}, "seebeck_coefficient_with_scattering_by_density_of_states_microvolt_per_K": {"300 K": [-198, -177, 71, 47], "600 K": [-168, -168, -167, 22], "900 K": [-143, -144, -150, -87]}, "seebeck_coefficient_by_axis_microvolt_per_K": {"a": {"300 K": [-93, -26, 206, 83], "600 K": [-95, -90, -27, 119], "900 K": [-96, -95, -77, 82]}, "c": {"300 K": [228, 264, 247, 67], "600 K": [192, 195, 206, 91], "900 K": [105, 108, 128, 98]}}, "conductivity_over_relaxation_time_1e18_per_ohm_m_s": {"300 K": [0.8, 0.78, 1.8, 12], "600 K": [4.0, 4.0, 3.7, 9.2], "900 K": [7.9, 7.8, 7.3, 8.9]}, "conductivity_over_relaxation_time_by_axis_1e18_per_ohm_m_s": {"a": {"300 K": [1.1, 1.0, 2.0, 13], "600 K": [5.6, 5.5, 4.8, 11], "900 K": [11, 11, 10, 11]}, "c": {"300 K": [0.28, 0.34, 1.3, 9.0], "600 K": [0.96, 0.99, 1.4, 5.9], "900 K": [1.5, 1.5, 1.7, 4.3]}}, "undoped_seebeck_coefficient_microvolt_per_K": {"300 K": -61, "600 K": -73, "900 K": -84}, "undoped_seebeck_coefficient_with_scattering_by_density_of_states_microvolt_per_K": {"300 K": -198, "600 K": -167, "900 K": -143}, "undoped_seebeck_coefficient_by_axis_microvolt_per_K": {"a": {"300 K": -98, "600 K": -96, "900 K": -97}, "c": {"300 K": 223, "600 K": 192, "900 K": 105}}, "undoped_conductivity_over_relaxation_time_1e18_per_ohm_m_s": {"300 K": 0.81, "600 K": 4.1, "900 K": 7.9}, "undoped_conductivity_over_relaxation_time_by_axis_1e18_per_ohm_m_s": {"a": {"300 K": 1.1, "600 K": 5.6, "900 K": 11}, "c": {"300 K": 0.28, "600 K": 0.96, "900 K": 1.5}}, "undoped_carriers_of_each_sign_per_cm3": {"300 K": 1.6e+19, "600 K": 9.2e+19, "900 K": 2e+20}, "fermi_level_below_the_valence_band_top_eV": {"300 K": [-0.06, -0.05, -0.01, 0.08], "600 K": [-0.09, -0.09, -0.06, 0.06], "900 K": [-0.13, -0.12, -0.1, 0.02]}, "conductivity_mass_in_electron_masses": {"300 K": [1.6, 1.6, 1.7, 2.4], "600 K": [2.5, 2.5, 2.6, 3.2], "900 K": [3.4, 3.4, 3.4, 3.9]}, "seebeck_mass_in_electron_masses": {"300 K": [3.2, 3.2, 3.2, 2.7], "600 K": [2.8, 2.8, 2.8, 2.5], "900 K": [2.4, 2.4, 2.4, 2.2]}, "highest_power_factor_over_relaxation_time_1e10_W_per_m_K2_s": {"300 K": 12, "600 K": 12, "900 K": 6.4}, "doping_at_that_power_factor_per_cm3": {"300 K": 3e+20, "600 K": 9e+20, "900 K": 1e+21}, "seebeck_coefficient_at_that_power_factor_microvolt_per_K": {"300 K": 155, "600 K": 117, "900 K": 85}, "gap_of_these_bands_eV": 0.08}, "ground_state": {"method": "r²SCAN+rVV10", "program": "dft", "energy_above_hull_meV_per_atom": 0, "magnetic_order": "none"}, "notes_on_the_results": {"notes": ["The undoped crystal's own electrons and holes change the coefficient by 10 μV/K or more up to 10²⁰ per cm³ at 300 K, up to 10²¹ at 600 K and up to 10²¹ at 900 K, and the second set's often at heavier doping and lower temperature too. Those values, of which some even have their sign reversed, hang on the gap, and on giving electrons and holes the same relaxation time. r²SCAN usually makes a gap too narrow. HSE06 gives these bands a gap of 0.43 eV.", "The bands have a gap of 0.08 eV, against a gap of 0.08 eV without spin–orbit coupling. A narrow gap or an overlap can change much with the method, and these results with it.", "Within 0.3 eV of their top, the valence bands have maxima at a point near k = (0.36, 0.35, 0.99) (4 valleys). Here k is in the reciprocal axes of the conventional cell. Valleys with a barrier of under 15 meV between them count as one.", "The highest power factor is sought among the dopings of 10¹⁷ to 10²¹ per cm³ that give the coefficient the carriers' own sign, and leave the Fermi level within 0.5 eV of the gap. At 900 K it is still rising at one of those limits. At 900 K its coefficient is under 100 μV/K in size, so the carriers' own conduction of heat would leave a poor thermoelectric.", "The remaining notes are on the crystal's structure and ground state.", "In r²SCAN+rVV10, a gap as narrow as this crystal's is often half the real one, or less."]}, "run_times": {"this_property": ["r²SCAN single point, 2 runs (6 atoms): 4 s (75 k-points) and 7 s (243 k-points) on 4 vCPUs (AMD EPYC).", "r²SCAN single point with band energies, 2 runs (6 atoms, 147 k-points): 8 s (bands at 10 k-points) and 9 s (bands at 67 k-points) on 4 vCPUs (AMD EPYC).", "r²SCAN+SOC single point with band energies, 3 runs (6 atoms, 100 k-points): from 7 s (bands at 30 k-points) to 18 s (bands at 78 k-points) on 16 vCPUs (AMD EPYC), summing to 34 s.", "BoltzTraP2, band interpolation and Boltzmann transport (6 atoms, 5 bands, 115 irreducible k-points): 4 s on 4 vCPUs (Intel Xeon).", "BoltzTraP2, band interpolation and search for valleys (6 atoms, 5 bands, 115 irreducible k-points): 3 s on 4 vCPUs (Intel Xeon).", "Together these used 11 vCPU-minutes."]}}